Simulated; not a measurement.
{"series": "Sharp joins of Ir and TiN", "what_changes": "their faces or their orientation, and with those the strains of the match", "about": "These values are gathered from the members' own records, and the series may have further members that aren't given here. A pair of members is compared in the methods that have both. The methods disagree on it if two put it in opposite orders, each by more than any stated margin, and it's otherwise too close to tell if one is within that margin. Signs are counted likewise. A percentage is null where the mean size is within the margin. Agreement between methods doesn't show that they're right.", "quantities": [{"quantity": "the specific resistance at 300 K, in fΩ m²", "methods_and_checks": ["Landauer transmission at zero bias between perfect leads, by plane-wave DFT, with every method on one structure. The value is 1/G − (1/G₁ + 1/G₂)/2, where G₁ and G₂ are the ballistic conductances of the two leads alone. This method missed its lab check. On sharp joins of 27 pairs of elemental metals, the main method differed from the resistances measured in cold, mostly sputtered multilayers by a factor of 1.8 on average, with 16 too high, and several off by over threefold. A magnet counted by a quarter of the sum of its two spins' resistances. Without the 4 pairs that mix most in those samples the mean factor was 1.6. Where two pairs' measurements differ by over 75%, it ordered them rightly 83% of the time. Through a layer of h-BN it was many orders of magnitude under the one measurement, whose transferred sheet may not have been in clean contact. We found no usable measurement for a conducting liner, a residue or a compound's join."], "members": [{"member": "N-terminated TiN(111) | Ir(111)", "note": "13:16 cells of TiN:Ir, with their closest rows of metal atoms 14° apart and strains of up to 0.4%. Other forms, in r²SCAN: 1.36 (0.02 J/m² higher).", "r²SCAN": 1.65, "PBEsol": 1.46, "LAK": 1.75, "PBEsol+SOC": 1.47}, {"member": "Ti-terminated TiN(111) | Ir(111)", "note": "13:16 cells of TiN:Ir, with their closest rows of metal atoms 14° apart and strains of up to 0.4%.", "r²SCAN": 0.855, "PBEsol": 0.828, "LAK": 0.877}, {"member": "TiN(001) | Ir(111)", "note": "11:16 cells of TiN:Ir, with their closest rows of metal atoms 4° apart and strains of up to 1.8%. Other forms, in r²SCAN: 2.12 (0.01 J/m² higher).", "r²SCAN": 3.2, "PBEsol": 2.79, "LAK": 3.43}], "agreement": {"margin": 0.02, "all methods": {"on_each_member's_sign": {"agree": 3, "disagree": 0}, "on_each_pair's_order": {"agree": 3, "disagree": 0}}, "PBEsol against r²SCAN": {"on_each_member's_sign": {"agree": 3, "disagree": 0}, "on_each_pair's_order": {"agree": 3, "disagree": 0}, "mean_difference": -0.209, "mean_absolute_difference_as_percent_of_the_mean_size": 11.0, "mean_absolute_difference_in_changes_between_members_as_percent_of_their_mean_size": 16.3}, "LAK against r²SCAN": {"on_each_member's_sign": {"agree": 3, "disagree": 0}, "on_each_pair's_order": {"agree": 3, "disagree": 0}, "mean_difference": 0.117, "mean_absolute_difference_as_percent_of_the_mean_size": 6.2, "mean_absolute_difference_in_changes_between_members_as_percent_of_their_mean_size": 8.9}}}, {"quantity": "the work of adhesion (the least, where several interfaces were parted), in J/m²", "methods_and_checks": ["Plane-wave DFT, at 0 K, with the other methods as single points. Works of adhesion missed our lab check, on 12 similar pairs, nearly all with Cu. Clean cells at 0 K differed from the measurements, most of which were made hot, by 99% of their size on average (10 too high)."], "members": [{"member": "N-terminated TiN(111) | Ir(111)", "note": "13:16 cells of TiN:Ir, with their closest rows of metal atoms 14° apart and strains of up to 0.4%.", "r²SCAN": 1.85, "PBEsol": 2.22, "RPBE": 1.17}, {"member": "Ti-terminated TiN(111) | Ir(111)", "note": "13:16 cells of TiN:Ir, with their closest rows of metal atoms 14° apart and strains of up to 0.4%.", "r²SCAN": 5.87, "PBEsol": 5.96, "RPBE": 5.04}, {"member": "TiN(001) | Ir(111)", "note": "11:16 cells of TiN:Ir, with their closest rows of metal atoms 4° apart and strains of up to 1.8%.", "r²SCAN": 2.17, "PBEsol": 2.06, "RPBE": 1.4}], "agreement": {"margin": 0.05, "all methods": {"on_each_member's_sign": {"agree": 3, "disagree": 0}, "on_each_pair's_order": {"agree": 2, "disagree": 1}}, "PBEsol against r²SCAN": {"on_each_member's_sign": {"agree": 3, "disagree": 0}, "on_each_pair's_order": {"agree": 2, "disagree": 1}, "mean_difference": 0.117, "mean_absolute_difference_as_percent_of_the_mean_size": 5.8, "mean_absolute_difference_in_changes_between_members_as_percent_of_their_mean_size": 11.9}, "RPBE against r²SCAN": {"on_each_member's_sign": {"agree": 3, "disagree": 0}, "on_each_pair's_order": {"agree": 3, "disagree": 0}, "mean_difference": -0.76, "mean_absolute_difference_as_percent_of_the_mean_size": 23.1, "mean_absolute_difference_in_changes_between_members_as_percent_of_their_mean_size": 3.7}}}]}